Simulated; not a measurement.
{"formula": "ZnS", "space_group": "P6_3mc", "property": "the elastic constants, and the bulk, shear and Young's moduli", "method": {"name": "small strains, starting from the crystal as relaxed in PBE", "program": "our DFT code", "run_in": "PBE", "as_run": ["Our DFT code strained the relaxed crystal, in PBE."], "in_general": "The cell is strained slightly along each independent direction, its atoms are relaxed, and the elastic constants are read from the stresses, in the ground state's own method and magnetic order. The moduli are Hill's means for a dense polycrystal at 0 K. They say how a perfect crystal gives at first, and nothing of when it yields or breaks. Our DFT code, VASP or ABINIT gives the forces and stresses, and our own scripts fit the constants to them. Outside our DFT code they also relax the atoms, and they correct VASP's stress for its cutoff."}, "notes": ["Our DFT code strained the relaxed crystal, in PBE."], "structure": {"cell": {"a": 3.845, "c": 6.304}, "sites": [["Zn", "2b", "1/3", "2/3", 0], ["S", "2b", "1/3", "2/3", 0.3746]], "relaxed_in": "PBE", "starting_structure": "a measured one from the Crystallography Open Database"}, "values": {"bulk_modulus_in_GPa": 69, "shear_modulus_in_GPa": 33, "Young's_modulus_in_GPa": 85}, "notes_on_the_results": {"notes": ["Elastic constants in GPa (atoms relaxed under strains of about 1%, x along a and y in the plane of a and b): C₁₁ = 115, C₁₂ = 51.2, C₁₃ = 38.6, C₃₃ = 135, C₄₄ = 27.7.", "A polycrystal, by Hill's mean: bulk modulus 69.2 GPa, shear modulus 32.7 GPa, Young's modulus 84.8 GPa, Poisson's ratio 0.30."]}, "run_times": {"this_calculation": ["Our DFT code, PBE relaxation in a fixed cell for the elastic constants, 4 runs (4 atoms, 320 k-points, 3 steps): 3 to 9 s each on 4 vCPUs (Intel Xeon), summing to 26 s."]}}